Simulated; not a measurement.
{"formula": "Mg2NF", "space_group": "I4_1/amd", "property": "point defect", "of": {"defect": "Al on Mg's site"}, "method": {"name": "r²SCAN supercell at one k-point, searched from several starting structures in PBEsol, corrected for its size, and set against HSE06's band edges", "program": "VASP 6.6.1, with our DFT code for the band edges and the permittivity, and pydefect 0.10.1 for the correction", "known_error": "Twenty donors' levels were 0.15 eV from measured ones on average, but the seven deeper than 0.1 eV were 0.4 off and the worst 1.4; formation energies were 0.5 eV off for Schottky and Frenkel pairs, nearly all in halides, and a like calculation of neutral oxygen vacancies was 0.8 eV off."}, "notes": ["Charges from +1 to −1 were calculated, in a supercell of 72 atoms whose images lie 10.1 Å apart. There, at one mean-value k-point, away from Γ, VASP relaxed eleven defect structures with PBEsol, and then, with r²SCAN, the best at each charge that the defect held. A relaxation stops, often at its first step in the second functional, once it is predicted to gain under 4 meV more in the first or 8 meV in the second, and that gain is counted. One that runs out of steps may have up to 50 meV left. The size correction (after Kumagai and Oba) uses a static permittivity of 9.0 to 12.5 by axis.", "The remaining notes are on the crystal's structure and ground state.", "The gap in r²SCAN is typically 20 to 30% too narrow, by our tests."], "caution": "Some of these results are doubtful; see the notes after them.", "values": {"host_band_gap_eV": 3.6, "stable_charges": [1, 0], "transition_levels": [{"charges": "+1/0", "above_valence_band_eV": 3.56, "below_conduction_band_eV": 0.04, "kind": "shallow donor"}], "formation_energy_with_fermi_level_at_valence_band_top_eV": {"+1": -1.28, "0": 2.28, "-1": 6.2}, "formation_energy_with_fermi_level_in_mid_gap_eV": 0.52, "growth_for_these_energies": {"favours_the_defect": "most", "chemical_potentials_from_elements_at_0_K_eV": {"Al": -0.96, "Mg": 0.0}, "in_equilibrium_with": ["elemental Mg", "solid Mg₃N₂ from the Materials Project", "solid AlN from the Materials Project"]}}, "structure": {"origin_choice": 2, "cell": {"a": 4.173, "c": 10.054}, "sites": [["Mg", "8e", 0, 0.25, 0.0874], ["N", "4a", 0, 0.75, 0.125], ["F", "4b", 0, 0.25, 0.375]], "relaxed_in": "r²SCAN", "starting_structure": "a calculated one from the Materials Project"}, "ground_state": {"method": "r²SCAN", "program": "our DFT code", "energy_above_hull_meV_per_atom": 4, "magnetic_order": "none"}, "notes_on_the_results": {"notes": ["Aligned by the mean electrostatic potential, HSE06's valence-band top lies 0.63 eV below r²SCAN's, and its conduction-band bottom 0.07 eV above r²SCAN's, whose gap is 2.90 eV with the supercell's settings. Unless it is said below, a deep level stays put while those edges move, so its depth changes by that edge's shift.", "The level (+1/0) is shallow: no deeper state of its electron was found by a search that began in PBEsol, and a hydrogen-like model with a calculated band mass of 0.31 free-electron masses binds it by roughly 0.042 eV. No negative state was found to be stable in the gap (though the crossing (+1/−1) lies only 0.14 eV inside the conduction band).", "At a charge of +1, it has 3 N at 1.90 to 1.93 Å and 2 F at 2.09 Å, where Mg had 3 N at 2.13 Å and 2 F at 2.12 Å.", "At a charge of −1 it or the atoms near it can rearrange, but the best such structure that was found misses being stable by 0.32 eV where it comes nearest: it has 3 N at 1.92 to 2.01 Å, where Mg had 3 N at 2.13 Å and 2 F at 2.12 Å (of which 2 F are now 2.62 to 3.68 Å away), and lies 0.4 Å off the site, and one F atom has moved 2.0 Å away from the defect's site.", "These energies put the crystal 4 meV per atom above its competing phases of other formulas, which is within the functional's error, so it is taken as level with them, which narrows the chemical potentials' range or fixes them.", "At a charge of −1 the extra electrons spread widely from each of the search's usual starting structures that settled in PBEsol, whose conduction band lies too low. So four distorted starting structures were relaxed again at a k-point where that band lies 1.06 eV higher. The lowest structure that kept those electrons localised was relaxed in r²SCAN at the usual k-point, and kept them there too.", "F₂ and N₂ are taken as no richer than at 1000 K and 1 bar, and all else is at 0 K. With the Fermi level less than 1.28 eV above the valence-band top its energy is below zero, so it would form until it had pushed the Fermi level back.", "Only the nearest neighbours are listed, so longer bonds may be left out. HSE06 often makes so wide a gap too narrow, by a few tenths of an eV or, in the widest, by over 2 eV, so levels may lie further from one edge or both than is given, and one just inside the true gap may be missed. The edges' error also passes into the formation energies of charged states, and of those with a shallow or localised carrier."]}, "run_times": {"this_property": ["Our DFT code, r²SCAN single point (8 atoms, 128 k-points): 5 s on 4 vCPUs (AMD EPYC).", "Our DFT code, HSE06 single point with band energies (8 atoms, 147 k-points, bands at 2 k-points): 20 s on 16 vCPUs (AMD EPYC).", "Our DFT code, r²SCAN single point with band energies (8 atoms, 243 k-points, bands at 4 k-points): 4 s on 4 vCPUs (AMD EPYC).", "Our DFT code, r²SCAN DFPT Γ-point phonons, permittivity and Born charges with their ground state (8 atoms, 200 k-points, further k-points of its own for the field's response): 12 s on 16 vCPUs (AMD EPYC).", "pydefect, finite-size charge corrections, 11 runs: 2 to 3 s each on 4 vCPUs, summing to 25 s.", "Its runs, timed or not, include those on the perfect crystal, and any on an element, but not those behind its hull of competing phases."]}}